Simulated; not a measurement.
{"formula": "Na3BiO4", "space_group": "P2/c", "property": "Seebeck coefficient against doping and temperature", "of": {"carriers": "holes"}, "method": {"name": "Boltzmann equation at a constant relaxation time, on r²SCAN's bands with spin–orbit coupling", "program": "The DFT code and BoltzTraP2 26.3.1", "known_error": "In our only tests with gaps over 1 eV in r²SCAN, on three oxides and TiCoSb, whose gaps reach 2.2 eV, it fell short of all 14 measured coefficients, typically by a third."}, "notes": ["BoltzTraP2 interpolated the bands from 195 k-points that symmetry leaves distinct, and misses further points near the edges by about 1 meV.", "Each mass is that of one parabolic band with as many holes and the same conductivity or Seebeck coefficient.", "While one sign of carrier conducts, the coefficient depends on how the relaxation time changes with energy, and not on its length. The second set of values has scattering in proportion to the density of states, which in doped crystals missed measurements by more, nearly always falling short, and sometimes had the wrong sign.", "Doping only moves the Fermi level in the static crystal's bands, which is crude at 10²¹ per cm³. Phonon drag and polarons are left out, and whether the crystal can be so doped or so heated isn't calculated.", "The remaining notes are on the crystal's structure and ground state.", "The gap in r²SCAN is typically 20 to 30% too narrow, by our tests."], "caution": "Some of these results are doubtful; see the notes after them.", "values": {"net_doping_per_cm3": [1e+18, 1e+19, 1e+20, 1e+21], "seebeck_coefficient_microvolt_per_K": {"300 K": [766, 567, 370, 180], "600 K": [830, 632, 433, 236], "900 K": [866, 672, 473, 276]}, "seebeck_coefficient_with_scattering_by_density_of_states_microvolt_per_K": {"300 K": [695, 497, 302, 126], "600 K": [787, 588, 390, 195], "900 K": [511, 634, 439, 242]}, "seebeck_coefficient_by_axis_microvolt_per_K": {"best conducting": {"300 K": [767, 569, 372, 179], "600 K": [821, 623, 424, 225], "900 K": [849, 652, 454, 254]}, "second": {"300 K": [747, 550, 355, 191], "600 K": [899, 701, 504, 314], "900 K": [945, 761, 563, 367]}, "third": {"300 K": [754, 556, 358, 172], "600 K": [889, 692, 494, 304], "900 K": [941, 762, 564, 369]}}, "conductivity_over_relaxation_time_1e18_per_ohm_m_s": {"300 K": [0.0052, 0.052, 0.51, 4.6], "600 K": [0.0031, 0.031, 0.3, 2.8], "900 K": [0.002, 0.02, 0.2, 1.9]}, "conductivity_over_relaxation_time_by_axis_1e18_per_ohm_m_s": {"best conducting": {"300 K": [0.014, 0.14, 1.4, 13], "600 K": [0.008, 0.08, 0.8, 7.4], "900 K": [0.005, 0.05, 0.5, 4.7]}, "second": {"300 K": [0.00092, 0.0092, 0.089, 0.71], "600 K": [0.00068, 0.0068, 0.068, 0.66], "900 K": [0.00067, 0.0067, 0.067, 0.66]}, "third": {"300 K": [0.00063, 0.0063, 0.062, 0.52], "600 K": [0.00043, 0.0043, 0.043, 0.41], "900 K": [0.00042, 0.0042, 0.042, 0.41]}}, "fermi_level_below_the_valence_band_top_eV": {"300 K": [-0.17, -0.11, -0.05, 0.02], "600 K": [-0.4, -0.29, -0.17, -0.04], "900 K": [-0.66, -0.48, -0.3, -0.12]}, "conductivity_mass_in_electron_masses": {"300 K": [5.5, 5.5, 5.5, 6.1], "600 K": [9.2, 9.2, 9.3, 10], "900 K": [14, 14, 14, 15]}, "seebeck_mass_in_electron_masses": {"300 K": [8.2, 8.2, 8.2, 8.0], "600 K": [6.8, 6.8, 6.8, 6.5], "900 K": [6.2, 6.2, 6.1, 6.0]}, "highest_power_factor_over_relaxation_time_1e10_W_per_m_K2_s": {"300 K": 15, "600 K": 16, "900 K": 15}, "doping_at_that_power_factor_per_cm3": {"300 K": 1e+21, "600 K": 1e+21, "900 K": 1e+21}, "seebeck_coefficient_at_that_power_factor_microvolt_per_K": {"300 K": 180, "600 K": 236, "900 K": 276}, "gap_of_these_bands_eV": 1.68}, "structure": {"cell": {"a": 5.839, "b": 6.676, "c": 5.652, "beta": 109.81}, "sites": [["Na", "2e", 0, 0.1023, 0.25], ["Na", "2e", 0, 0.6292, 0.25], ["Na", "2f", 0.5, 0.8816, 0.25], ["Bi", "2f", 0.5, 0.363, 0.25], ["O", "4g", 0.2646, 0.1538, 0.0315], ["O", "4g", 0.2913, 0.3989, 0.5012]], "relaxed_in": "r²SCAN", "starting_structure": "a measured one from the Crystallography Open Database"}, "ground_state": {"method": "r²SCAN", "program": "dft", "energy_above_hull_meV_per_atom": 0, "magnetic_order": "none"}, "notes_on_the_results": {"notes": ["The holes are so heavy that they may hop rather than move in bands, which the calculation assumes.", "The bands have a gap of 1.68 eV, against a gap of 1.66 eV without spin–orbit coupling.", "Within 0.3 eV of their top, the valence bands have maxima at the zone-boundary point k = (0, 0.5, 0) (one valley), at the zone-boundary point k = (0.5, 0, −0.5) (one valley, 0.05 eV lower), at a point near k = (0.25, 0.5, −0.21) (2 valleys, 0.14 eV lower), at the zone-boundary point k = (0.5, 0, 0) (one valley, 0.20 eV lower) and further off at other points. Here k is in the reciprocal axes of the conventional cell. Valleys with a barrier of under 15 meV between them count as one.", "At 900 K and light doping, the undoped crystal's own electrons and holes shrink the second set's values, which then hang on the gap.", "The values without an axis are for grains of all orientations side by side. In so low a symmetry the axes are the conductivity's principal ones, which are found anew at each doping and temperature. It can conduct under 5% as well along the third as it does at best, so the coefficient there is of little use.", "The highest power factor is sought among the dopings of 10¹⁷ to 10²¹ per cm³ that give the coefficient the carriers' own sign, and leave the Fermi level within 0.5 eV of the gap. At 300, 600 and 900 K it is still rising at one of those limits.", "The remaining notes are on the crystal's structure and ground state.", "Learned potentials relaxed some other structures of this formula and put them higher, and DFT didn't calculate them, so one may still be lower."]}, "run_times": {"this_property": ["r²SCAN+SOC single point with band energies, 3 runs (16 atoms, 48 k-points): from 12 s (bands at 40 k-points) to 35 s (bands at 128 k-points) on 16 vCPUs (AMD EPYC), summing to 68 s.", "BoltzTraP2, band interpolation and Boltzmann transport (16 atoms, 15 bands, 195 irreducible k-points): 9 s on 4 vCPUs (AMD EPYC).", "BoltzTraP2, band interpolation and search for valleys (16 atoms, 15 bands, 195 irreducible k-points): 3 s on 4 vCPUs (AMD EPYC).", "Together these used 19 vCPU-minutes."]}}